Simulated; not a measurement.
{"material": "Sn(100) on LiTaO₃(11−20) (lithium niobate structure)", "family": "metal films on oxides and halides", "design": {"metal": "Sn(100)", "substrate": "LiTaO3(11-20)"}, "interface": "Sn(100) on LiTaO₃(11−20) (lithium niobate structure)", "metal_structure": "β-tin", "model": "A clean film on a clean face, at 0 K. It is strained to a common cell with at least six of its atoms to a layer, and never to a smaller one or a multiple of that, even where the two lattices match, so it usually meets the face at many different sites. The work of adhesion is the work to part them, or twice the metal's surface energy if that is less. The contact angle follows from it by the Young–Dupré equation.", "method": "r²SCAN+rVV10 with PAW, in the DFT code. The learned potential PET-MAD searched for the face's reconstruction and the film's placing, and DFT relaxed the lowest that it found, with the ceramic's lower half held and the film's outer layers rigid. There is no dipole correction. The search had left different reconstructions on the slab's top and its underside, and the film was laid on each. The first is the top's, and the second is the underside's, copied to the top. The work is counted from the more stable interface, which is the second, to the lower of the two bare slabs and of the two free films. The structures, the distances and the work before the sides relax are that interface's. The ceramic's surface energy is that of a slab with the lower of those two reconstructions on both sides, by r²SCAN+rVV10, with its own PAW datasets and a smooth cutoff centred on 540 eV. Each material's crystal, the ceramic's surface energy and the metal's were calculated once beforehand, and aren't among this design's timed runs. The crystals are from the DFT code, and a surface energy whose method isn't given above is from the DFT code.", "check_against_measurements": {"summary": "The work of adhesion was compared with published wetting, mostly read at second hand (Harding 1970, Ogino 1973, Li 1992, Gladkikh 2015, and others). Nearly all is of liquid drops, whose works were divided by 0.78, the median ratio of the liquids' measured tensions to the calculated surface energies. On 46 pairs, changes were 0.73 J/m² off, against 0.84 for predicting none, but changes of substrate alone were no better than predicting none, and Fe, Co and Ni on silica came out about 1 J/m² too low. So the least change is supported only for a change of metal. A single contact angle, fitted to all pairs, does better, at 0.60. Pairs that reacted in the laboratory were left out, though some are allowed here, such as Ti on MgO. The angle was not scored, and the height and the barrier are unchecked. Three pairs that were found later, on Y₂O₃ and BaTiO₃, were missed by 0.4 to 0.6 J/m², and leave those figures nearly as they are. Only 16 of the listed crystals were compared, so the rest are unchecked, as are films of Sb, Bi and compounds.", "properties": {"work of adhesion": {"bar": "missed, with an error in a change of 0.73 J/m² where at most 0.45 was allowed, and 73% of signs right where 80% were needed", "least_change_taken_as_resolved": "0.8 J/m²"}}, "failed": {"a work of adhesion's change between two substrates": "an error in a change of 0.68 J/m², against a bar of 0.45 and 0.60 for predicting no change"}}, "known_limit": "The work to part is the strained film's, while the metal's surface energy is the unstrained one. The contact angle, the cap on the work of adhesion and any interface energy therefore mix the two, and may be biased where the strain changes the film's area by over 5%, as it does in this cell. The size of that bias wasn't calculated.", "warnings": ["To fit the cell, the film is strained by over 7% in one direction, far more than a thick film would hold. The work to part is that strained film's, while the metal's surface energy, which sets the contact angle and caps the work of adhesion, is the unstrained one.", "There is no Hubbard U, and no spin unless the metal is a magnet, so electrons that pass to the oxide's cations are poorly described."], "caution": "Some of these results are doubtful; see the notes after them.", "work_of_adhesion_J_per_m2": 0.31, "work_to_part_J_per_m2": 0.31, "work_to_part_before_sides_relax_J_per_m2": 0.41, "work_to_part_by_PET_MAD_J_per_m2": 0.14, "given_back_as_sides_relax_J_per_m2": {"film": 0.06, "ceramic": 0.04}, "contact_angle_degrees": null, "metal_surface_energy_J_per_m2": 0.59, "ceramic_surface_energy_mean_of_both_faces_J_per_m2": 1.48, "first_layer_above_highest_ceramic_atom_angstrom": 2.28, "first_layer_to_nearest_ceramic_atom": {"Sn–O": {"least_angstrom": 2.35, "mean_angstrom": 3.52, "film_atoms": 12, "film_atoms_near_the_least": 2, "near_means_within_angstrom": 0.35}, "Sn–Li": {"least_angstrom": 2.84, "mean_angstrom": 3.56, "film_atoms": 12, "film_atoms_near_the_least": 4, "near_means_within_angstrom": 0.35}, "Sn–Ta": {"least_angstrom": 3.83, "mean_angstrom": 4.66, "film_atoms": 12, "film_atoms_near_the_least": 2, "near_means_within_angstrom": 0.35}}, "in_the_top_angstrom_of_a_cell_of_the_bare_face": "1 Li and 2 O, for the reconstruction under the film", "area_angstrom2": 121.9, "film_principal_strains": [0.0924, 0.0051], "angle_as_laid_between_film_shortest_in_plane_bond_and_face_shortest_repeat_degrees": 22.0, "k_mesh": [3, 2, 1], "electron_barrier_with_HSE06_edges_eV": 1.3, "ceramic_HSE06_gap_on_its_mesh_eV": 5.5, "barrier_range_over_the_middle_atoms_eV": 0.69, "barrier_definition": "The bulk's HSE06 conduction edge, lined up on the electrostatic potential at the slab's middle atoms, less the slab's r²SCAN+rVV10 Fermi level. The range is the span of those atoms' line-ups. That span is between single sites of a thin, relaxed slab, and isn't the mean's error. In 173 test designs the innermost atoms alone moved the mean by at most about 0.25 eV.", "crystals": ["LiTaO₃ is indexed in R3c, with a = 5.116 Å, c = 13.763 Å, as DFT relaxed it. It started from the Crystallography Open Database's entry 2101846, which PET-MAD relaxed first."], "structure_relaxed_by_PET_MAD": {"cell_angstrom": [[-7.961, -5.435, 0.0], [6.517, -10.87, 0.0], [0.0, 0.0, 33.432]], "elements": ["O", "O", "O", "O", "O", "O", "O", "O", "O", "Li", "Li", "Li", "Li", "Li", "Li", "Ta", "Ta", "Ta", "Ta", "Ta", "Ta", "O", "O", "O", "O", "O", "O", "O", "O", "O", "O", "O", "O", "O", "O", "O", "O", "O", "O", "Li", "Li", "Li", "Li", "Li", "Li", "Ta", "Ta", "Ta", "Ta", "Ta", "Ta", "O", "O", "O", "O", "O", "O", "O", "O", "O", "O", "O", "O", "O", "O", "O", "O", "O", "O", "Li", "Li", "Li", "Li", "Li", "Li", "Ta", "Ta", "Ta", "Ta", "Ta", "Ta", "O", "O", "O", "O", "O", "O", "O", "O", "O", "O", "O", "O", "O", "O", "O", "O", "O", "O", "Li", "Li", "Li", "Li", "Li", "Li", "Ta", "Ta", "Ta", "Ta", "Ta", "Ta", "O", "O", "O", "O", "O", "O", "O", "O", "O", "Sn", "Sn", "Sn", "Sn", "Sn", "Sn", "Sn", "Sn", "Sn", "Sn", "Sn", "Sn", "Sn", "Sn", "Sn", "Sn", "Sn", "Sn", "Sn", "Sn", "Sn", "Sn", "Sn", "Sn", "Sn", "Sn", "Sn", "Sn", "Sn", "Sn", "Sn", "Sn", "Sn", "Sn", "Sn", "Sn", "Sn", "Sn", "Sn", "Sn", "Sn", "Sn", "Sn", "Sn", "Sn", "Sn", "Sn", "Sn"], "positions_angstrom": [[1.532, -5.289, 5.868], [-5.947, -5.289, 5.868], [1.051, -10.724, 5.868], [-1.054, -5.984, 6.548], [-0.573, -0.55, 6.548], [-1.536, -11.419, 6.548], [-0.208, -3.07, 6.185], [-1.17, -13.94, 6.185], [-0.689, -8.505, 6.185], [0.296, -6.953, 5.5], [0.777, -1.518, 5.5], [-0.186, -12.388, 5.5], [-4.516, -5.701, 7.16], [2.482, -11.136, 7.16], [2.963, -5.701, 7.16], [-1.928, -7.529, 7.436], [-1.447, -2.094, 7.436], [-2.41, -12.964, 7.436], [0.333, -4.715, 7.097], [-0.63, -15.585, 7.097], [-0.148, -10.15, 7.097], [-3.704, -7.388, 7.128], [3.294, -12.823, 7.128], [3.775, -7.388, 7.128], [-6.279, -6.158, 8.332], [0.719, -11.593, 8.332], [1.2, -6.158, 8.332], [-1.874, -9.339, 8.319], [-1.393, -3.904, 8.319], [-2.356, -14.774, 8.319], [-1.606, -6.696, 9.078], [-1.125, -1.261, 9.078], [-2.088, -12.131, 9.078], [1.25, -3.633, 8.541], [0.288, -14.503, 8.541], [0.769, -9.068, 8.541], [-4.372, -10.392, 9.152], [-3.891, -4.957, 9.152], [3.107, -10.392, 9.152], [-5.259, -7.844, 8.436], [1.739, -13.279, 8.436], [2.22, -7.844, 8.436], [-0.643, -8.188, 9.97], [-0.162, -2.754, 9.97], [-1.125, -13.624, 9.97], [1.663, -5.142, 9.916], [-5.816, -5.142, 9.916], [1.182, -10.577, 9.916], [-2.632, -10.341, 9.919], [-2.151, -4.906, 9.919], [4.847, -10.341, 9.919], [-0.139, -4.917, 10.551], [-1.102, -15.787, 10.551], [-0.621, -10.352, 10.551], [-2.758, -8.691, 10.812], [-2.277, -3.256, 10.812], [4.721, -8.691, 10.812], [-5.449, -6.776, 10.863], [1.553, -12.207, 10.874], [2.039, -6.764, 10.862], [2.255, -4.06, 11.506], [-5.221, -4.068, 11.507], [1.792, -9.481, 11.469], [-2.552, -5.958, 11.506], [4.469, -11.394, 11.52], [-3.011, -11.396, 11.522], [0.099, -2.196, 11.858], [-0.861, -13.068, 11.855], [-0.387, -7.617, 11.836], [-0.338, -5.469, 12.384], [-7.836, -5.473, 12.376], [-0.828, -10.893, 12.383], [-5.049, -5.115, 13.918], [1.961, -10.55, 13.92], [2.449, -5.115, 13.96], [-2.388, -7.635, 12.401], [-1.908, -2.213, 12.398], [-2.871, -13.077, 12.405], [-6.004, -7.856, 12.379], [0.985, -13.297, 12.383], [1.459, -7.86, 12.379], [-4.13, -7.679, 13.192], [2.875, -13.125, 13.198], [3.358, -7.697, 13.194], [-6.48, -6.347, 13.769], [0.539, -11.788, 13.777], [1.033, -6.35, 13.776], [-1.858, -9.414, 13.267], [-1.366, -3.976, 13.268], [5.635, -9.417, 13.271], [-1.645, -6.621, 14.013], [-1.155, -1.203, 14.053], [-2.099, -12.072, 14.062], [1.507, -3.407, 14.104], [0.539, -14.279, 14.097], [0.98, -8.874, 14.018], [-3.933, -10.081, 15.238], [-3.486, -4.682, 15.215], [3.532, -10.103, 15.216], [-4.769, -8.405, 15.165], [-4.273, -2.983, 15.127], [2.716, -8.424, 15.126], [0.084, -9.663, 16.83], [0.379, -4.314, 16.924], [-0.429, -15.216, 16.809], [0.113, -7.433, 15.198], [0.521, -2.004, 15.15], [-0.406, -12.848, 15.184], [-2.157, -10.232, 14.921], [-1.71, -4.836, 14.898], [5.31, -10.244, 14.915], [-0.506, -5.819, 16.15], [0.005, -0.383, 16.149], [-0.91, -11.225, 16.151], [-1.273, -8.7, 15.782], [-0.811, -3.287, 15.774], [-1.738, -14.148, 15.784], [-6.203, -7.832, 16.544], [0.852, -13.311, 16.54], [1.337, -7.931, 16.447], [-2.384, -19.4, 19.555], [0.719, -24.952, 19.336], [0.285, -18.139, 18.668], [3.345, -23.272, 19.486], [-5.515, -21.526, 19.263], [-1.935, -26.78, 19.58], [-0.951, -22.324, 19.495], [-4.329, -16.961, 19.457], [1.797, -20.643, 19.464], [-1.402, -14.881, 19.547], [-3.591, -24.074, 19.402], [-6.893, -18.583, 18.748], [-2.397, -23.236, 22.106], [-5.668, -17.819, 22.094], [0.282, -21.429, 22.122], [-2.97, -15.986, 22.135], [2.923, -19.597, 22.091], [-0.245, -14.089, 22.156], [-3.81, -20.405, 22.153], [-0.488, -25.77, 22.119], [-1.022, -18.487, 22.118], [2.098, -24.017, 22.142], [-6.485, -22.155, 22.012], [-3.216, -27.618, 22.161], [-2.896, -19.763, 24.998], [0.362, -25.198, 24.998], [-0.242, -17.952, 24.998], [3.016, -23.387, 24.998], [-5.55, -21.575, 24.998], [-2.291, -27.01, 24.998], [-0.603, -22.028, 24.998], [-3.862, -16.593, 24.998], [2.05, -20.216, 24.998], [-1.208, -14.781, 24.998], [-3.257, -23.84, 24.998], [-6.515, -18.405, 24.998], [-2.594, -23.387, 27.932], [-5.852, -17.952, 27.932], [0.06, -21.575, 27.932], [-3.198, -16.14, 27.932], [2.714, -19.763, 27.932], [-0.545, -14.328, 27.932], [-3.559, -20.216, 27.932], [-0.301, -25.651, 27.932], [-0.906, -18.405, 27.932], [2.352, -23.84, 27.932], [-6.213, -22.028, 27.932], [-2.955, -27.463, 27.932]]}, "structure_relaxed_by_DFT": {"cell_angstrom": [[-7.961, -5.435, 0.0], [6.517, -10.87, 0.0], [0.0, 0.0, 33.432]], "elements": ["O", "O", "O", "O", "O", "O", "O", "O", "O", "Li", "Li", "Li", "Li", "Li", "Li", "Ta", "Ta", "Ta", "Ta", "Ta", "Ta", "O", "O", "O", "O", "O", "O", "O", "O", "O", "O", "O", "O", "O", "O", "O", "O", "O", "O", "Li", "Li", "Li", "Li", "Li", "Li", "Ta", "Ta", "Ta", "Ta", "Ta", "Ta", "O", "O", "O", "O", "O", "O", "O", "O", "O", "O", "O", "O", "O", "O", "O", "O", "O", "O", "Li", "Li", "Li", "Li", "Li", "Li", "Ta", "Ta", "Ta", "Ta", "Ta", "Ta", "O", "O", "O", "O", "O", "O", "O", "O", "O", "O", "O", "O", "O", "O", "O", "O", "O", "O", "Li", "Li", "Li", "Li", "Li", "Li", "Ta", "Ta", "Ta", "Ta", "Ta", "Ta", "O", "O", "O", "O", "O", "O", "O", "O", "O", "Sn", "Sn", "Sn", "Sn", "Sn", "Sn", "Sn", "Sn", "Sn", "Sn", "Sn", "Sn", "Sn", "Sn", "Sn", "Sn", "Sn", "Sn", "Sn", "Sn", "Sn", "Sn", "Sn", "Sn", "Sn", "Sn", "Sn", "Sn", "Sn", "Sn", "Sn", "Sn", "Sn", "Sn", "Sn", "Sn", "Sn", "Sn", "Sn", "Sn", "Sn", "Sn", "Sn", "Sn", "Sn", "Sn", "Sn", "Sn"], "positions_angstrom": [[1.532, -5.289, 5.868], [-5.947, -5.289, 5.868], [1.051, -10.724, 5.868], [-1.054, -5.984, 6.548], [-0.573, -0.55, 6.548], [-1.536, -11.419, 6.548], [-0.208, -3.07, 6.185], [-1.17, -13.94, 6.185], [-0.689, -8.505, 6.185], [0.296, -6.953, 5.5], [0.777, -1.518, 5.5], [-0.186, -12.388, 5.5], [-4.516, -5.701, 7.16], [2.482, -11.136, 7.16], [2.963, -5.701, 7.16], [-1.928, -7.529, 7.436], [-1.447, -2.094, 7.436], [-2.41, -12.964, 7.436], [0.333, -4.715, 7.097], [-0.63, -15.585, 7.097], [-0.148, -10.15, 7.097], [-3.704, -7.388, 7.128], [3.294, -12.823, 7.128], [3.775, -7.388, 7.128], [-6.279, -6.158, 8.332], [0.719, -11.593, 8.332], [1.2, -6.158, 8.332], [-1.874, -9.339, 8.319], [-1.393, -3.904, 8.319], [-2.356, -14.774, 8.319], [-1.606, -6.696, 9.078], [-1.125, -1.261, 9.078], [-2.088, -12.131, 9.078], [1.25, -3.633, 8.541], [0.288, -14.503, 8.541], [0.769, -9.068, 8.541], [-4.372, -10.392, 9.152], [-3.891, -4.957, 9.152], [3.107, -10.392, 9.152], [-5.259, -7.844, 8.436], [1.739, -13.279, 8.436], [2.22, -7.844, 8.436], [-0.643, -8.188, 9.97], [-0.162, -2.754, 9.97], [-1.125, -13.624, 9.97], [1.663, -5.142, 9.916], [-5.816, -5.142, 9.916], [1.182, -10.577, 9.916], [-2.632, -10.341, 9.919], [-2.151, -4.906, 9.919], [4.847, -10.341, 9.919], [-0.139, -4.917, 10.551], [-1.102, -15.787, 10.551], [-0.621, -10.352, 10.551], [-2.758, -8.691, 10.812], [-2.277, -3.256, 10.812], [4.721, -8.691, 10.812], [-5.451, -6.792, 10.828], [1.549, -12.22, 10.84], [2.037, -6.782, 10.823], [2.251, -4.066, 11.492], [-5.225, -4.07, 11.488], [1.791, -9.486, 11.452], [-2.538, -5.952, 11.496], [4.476, -11.39, 11.507], [-3.007, -11.392, 11.506], [0.095, -2.204, 11.836], [-0.867, -13.07, 11.834], [-0.389, -7.62, 11.816], [-0.357, -5.466, 12.395], [-7.844, -5.464, 12.393], [-0.838, -10.888, 12.401], [-5.06, -5.125, 13.966], [1.938, -10.549, 13.99], [2.436, -5.113, 14.006], [-2.381, -7.634, 12.407], [-1.901, -2.206, 12.406], [-2.861, -13.072, 12.413], [-6.008, -7.849, 12.373], [0.982, -13.289, 12.38], [1.458, -7.854, 12.368], [-4.135, -7.663, 13.163], [2.869, -13.121, 13.17], [3.349, -7.689, 13.172], [-6.492, -6.358, 13.725], [0.53, -11.802, 13.743], [1.022, -6.358, 13.737], [-1.878, -9.406, 13.268], [-1.375, -3.968, 13.27], [5.618, -9.41, 13.27], [-1.647, -6.604, 13.986], [-1.165, -1.186, 14.021], [-2.116, -12.052, 14.023], [1.506, -3.412, 14.079], [0.525, -14.291, 14.062], [0.958, -8.878, 13.987], [-3.942, -10.085, 15.265], [-3.491, -4.677, 15.224], [3.52, -10.094, 15.236], [-4.766, -8.397, 15.263], [-4.271, -2.973, 15.196], [2.763, -8.378, 15.167], [0.073, -9.669, 16.85], [0.308, -4.329, 17.005], [-0.444, -15.222, 16.854], [0.11, -7.444, 15.19], [0.542, -2.02, 15.17], [-0.388, -12.876, 15.208], [-2.171, -10.236, 14.925], [-1.716, -4.825, 14.908], [5.296, -10.242, 14.921], [-0.486, -5.812, 16.113], [0.018, -0.367, 16.104], [-0.902, -11.215, 16.11], [-1.277, -8.693, 15.776], [-0.814, -3.28, 15.786], [-1.753, -14.138, 15.785], [-6.182, -7.777, 16.518], [0.852, -13.303, 16.517], [1.348, -7.92, 16.418], [-2.465, -19.429, 19.478], [0.753, -24.993, 19.328], [0.299, -18.041, 18.793], [3.406, -23.28, 19.368], [-5.31, -21.461, 19.188], [-1.948, -26.836, 19.498], [-0.95, -22.404, 19.416], [-4.281, -16.942, 19.33], [1.745, -20.698, 19.299], [-1.528, -15.002, 19.482], [-3.674, -24.156, 19.322], [-6.895, -18.618, 18.946], [-2.315, -23.258, 22.001], [-5.568, -17.824, 21.99], [0.331, -21.369, 22.0], [-2.933, -15.937, 22.002], [2.961, -19.604, 21.962], [-0.197, -14.062, 22.011], [-3.899, -20.491, 21.991], [-0.552, -25.886, 22.021], [-1.119, -18.522, 22.022], [2.005, -24.03, 22.013], [-6.525, -22.227, 21.873], [-3.316, -27.694, 22.051], [-2.883, -19.776, 24.844], [0.375, -25.211, 24.844], [-0.23, -17.964, 24.844], [3.029, -23.399, 24.844], [-5.537, -21.587, 24.844], [-2.278, -27.022, 24.844], [-0.59, -22.04, 24.844], [-3.849, -16.605, 24.844], [2.063, -20.229, 24.844], [-1.195, -14.794, 24.844], [-3.244, -23.852, 24.844], [-6.502, -18.417, 24.844], [-2.581, -23.399, 27.778], [-5.839, -17.964, 27.778], [0.073, -21.587, 27.778], [-3.185, -16.152, 27.778], [2.726, -19.776, 27.778], [-0.532, -14.341, 27.778], [-3.546, -20.229, 27.778], [-0.288, -25.664, 27.778], [-0.893, -18.417, 27.778], [2.366, -23.852, 27.778], [-6.2, -22.04, 27.778], [-2.942, -27.475, 27.778]]}, "notes_on_the_results": {"warnings": ["The ceramic's top, from which the height is taken, is at its highest Li, and 0.21 Å above the bare face's. Of the atoms in its outer 1 Å, 1 of 3 Li has risen by 0.21 Å. The rest have kept their heights within 0.1 Å.", "The interface on the other reconstruction lies within 0.1 J/m² of this one, which is too near to tell which would form. It has a height of 2.16 Å. It has a barrier of 0.90 eV.", "The face's reconstructions come from short searches, so the film or the bare face may prefer yet another."], "why_null": "Values of contact_angle_degrees that aren't known to be sound are left out."}, "run_times": ["search of a film's placings with PET-MAD (168 atoms): 326 s on 16 vCPUs (AMD EPYC).", "r²SCAN+rVV10 relaxation of a slab, 5 runs (48 to 168 atoms): 73 to 1,349 s each on 16 vCPUs (AMD EPYC).", "r²SCAN+rVV10 single point of a bare slab, 2 runs (120 atoms): 106 to 131 s each on 16 vCPUs (Intel Xeon).", "r²SCAN+rVV10 single point of a bare film in the DFT code, 2 runs (48 atoms): 46 to 75 s each on 16 vCPUs (Intel Xeon).", "r²SCAN+rVV10 single point of a joined cell, 2 runs (168 atoms): 175 to 418 s each on 16 vCPUs (Intel Xeon).", "r²SCAN+rVV10 single point of a crystal (10 atoms): 14 s on 16 vCPUs (Intel Xeon).", "HSE06 single point of a crystal (10 atoms): 11 s on 16 vCPUs (AMD EPYC).", "search of a film's placings with PET-MAD (168 atoms): 216 s on 16 vCPUs (AMD EPYC).", "r²SCAN+rVV10 relaxation of a joined cell (168 atoms): 761 s on 16 vCPUs (Intel Xeon).", "r²SCAN+rVV10 relaxation of a bare slab, 2 runs (120 atoms): 1,015 to 1,131 s each on 16 vCPUs (Intel Xeon).", "r²SCAN+rVV10 relaxation of a bare film in the DFT code, 2 runs (48 atoms): 150 to 270 s each on 16 vCPUs (AMD EPYC, Intel Xeon)."]}